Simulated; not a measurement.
{"formula": "Y3ScO6", "space_group": "Cmc2_1", "property": "Seebeck coefficient against doping and temperature", "of": {"carriers": "holes"}, "method": {"name": "Boltzmann equation at a constant relaxation time, on HSE06's bands with spin–orbit coupling, as our own script fitted them to its levels and r²SCAN's", "program": "The DFT code and BoltzTraP2 26.3.1", "known_error": "In our only tests with gaps over 1 eV in r²SCAN, on three oxides and TiCoSb, whose gaps reach 2.2 eV, it fell short of all 14 measured coefficients, typically by a third."}, "notes": ["BoltzTraP2 interpolated the bands from 117 k-points that symmetry leaves distinct, and misses further points near the edges by about 2 meV.", "Each mass is that of one parabolic band with as many holes and the same conductivity or Seebeck coefficient.", "The values without an axis are for grains of all orientations side by side.", "While one sign of carrier conducts, the coefficient depends on how the relaxation time changes with energy, and not on its length. The second set of values has scattering in proportion to the density of states, which in doped crystals missed measurements by more, nearly always falling short, and sometimes had the wrong sign.", "Doping only moves the Fermi level in the static crystal's bands, which is crude at 10²¹ per cm³. Phonon drag and polarons are left out, and whether the crystal can be so doped or so heated isn't calculated.", "The remaining notes are on the crystal's structure and ground state.", "The gap in r²SCAN is typically 20 to 30% too narrow, by our tests."], "caution": "Some of these results are doubtful; see the notes after them.", "values": {"net_doping_per_cm3": [1e+18, 1e+19, 1e+20, 1e+21], "seebeck_coefficient_microvolt_per_K": {"300 K": [673, 475, 276, 81], "600 K": [736, 538, 340, 150], "900 K": [791, 593, 395, 205]}, "seebeck_coefficient_with_scattering_by_density_of_states_microvolt_per_K": {"300 K": [665, 467, 270, 76], "600 K": [713, 515, 316, 113], "900 K": [748, 549, 351, 151]}, "seebeck_coefficient_by_axis_microvolt_per_K": {"a": {"300 K": [662, 464, 266, 85], "600 K": [789, 591, 396, 231], "900 K": [869, 671, 474, 286]}, "b": {"300 K": [679, 481, 281, 84], "600 K": [787, 589, 392, 221], "900 K": [861, 663, 466, 277]}, "c": {"300 K": [673, 475, 276, 80], "600 K": [728, 530, 331, 135], "900 K": [773, 575, 377, 183]}}, "conductivity_over_relaxation_time_1e18_per_ohm_m_s": {"300 K": [0.012, 0.12, 1.1, 9.7], "600 K": [0.009, 0.09, 0.89, 7.7], "900 K": [0.0067, 0.067, 0.67, 6.0]}, "conductivity_over_relaxation_time_by_axis_1e18_per_ohm_m_s": {"a": {"300 K": [0.0019, 0.019, 0.19, 1.4], "600 K": [0.0017, 0.017, 0.16, 1.6], "900 K": [0.0017, 0.017, 0.17, 1.7]}, "b": {"300 K": [0.0024, 0.024, 0.24, 2.1], "600 K": [0.0022, 0.022, 0.22, 2.2], "900 K": [0.0023, 0.023, 0.23, 2.3]}, "c": {"300 K": [0.031, 0.31, 3.0, 26], "600 K": [0.023, 0.23, 2.3, 19], "900 K": [0.016, 0.16, 1.6, 14]}}, "fermi_level_below_the_valence_band_top_eV": {"300 K": [-0.15, -0.09, -0.03, 0.06], "600 K": [-0.35, -0.23, -0.11, 0.04], "900 K": [-0.57, -0.39, -0.21, -0.02]}, "conductivity_mass_in_electron_masses": {"300 K": [2.4, 2.4, 2.5, 2.9], "600 K": [3.1, 3.1, 3.2, 3.7], "900 K": [4.2, 4.2, 4.2, 4.7]}, "seebeck_mass_in_electron_masses": {"300 K": [4.0, 4.0, 3.9, 2.8], "600 K": [3.3, 3.3, 3.3, 3.1], "900 K": [3.3, 3.3, 3.3, 3.3]}, "highest_power_factor_over_relaxation_time_1e10_W_per_m_K2_s": {"300 K": 11, "600 K": 18, "900 K": 25}, "doping_at_that_power_factor_per_cm3": {"300 K": 3e+20, "600 K": 7e+20, "900 K": 1e+21}, "seebeck_coefficient_at_that_power_factor_microvolt_per_K": {"300 K": 183, "600 K": 179, "900 K": 205}, "gap_of_these_bands_eV": 5.39}, "structure": {"cell": {"a": 8.909, "b": 10.938, "c": 5.533}, "sites": [["Y", "4a", 0, 0.1028, 0], ["Y", "8b", 0.1998, 0.3874, 0.053], ["Sc", "4a", 0, 0.3388, 0.57], ["O", "4a", 0, 0.2775, 0.2254], ["O", "4a", 0, 0.4825, 0.8346], ["O", "8b", 0.1557, 0.2477, 0.7494], ["O", "8b", 0.1608, 0.0147, 0.2743]], "relaxed_in": "r²SCAN", "starting_structure": "a calculated one from the Alexandria database"}, "ground_state": {"method": "r²SCAN", "program": "dft", "energy_above_hull_meV_per_atom": 66, "magnetic_order": "none"}, "notes_on_the_results": {"notes": ["The bands are r²SCAN's, corrected by a fit to HSE06's own levels at 38 k-points. Near the edges the fit misses a point that is left out of it by about 6 meV, on average.", "The bands have a gap of 5.39 eV, against a gap of 4.30 eV in r²SCAN with spin–orbit coupling.", "Within 0.3 eV of their top, the valence bands have maxima at the zone-boundary point k = (0, 1, 0) (one valley), at the zone-boundary point k = (0, 1, 0) (one valley, 0.14 eV lower), at the zone-boundary point k = (0, 1, 0) (one valley, 0.21 eV lower), at the zone-boundary point k = (0, 1, 0.5) (one valley, 0.21 eV lower) and further off at other points. Here k is in the reciprocal axes of the conventional cell. Valleys with a barrier of under 15 meV between them count as one.", "The highest power factor is sought among the dopings of 10¹⁷ to 10²¹ per cm³ that give the coefficient the carriers' own sign, and leave the Fermi level within 0.5 eV of the gap. At 900 K it is still rising at one of those limits.", "The remaining notes are on the crystal's structure and ground state.", "The crystal lies 66 meV per atom above another structure of this formula, one built by analogy with a form of Ho₃ScO₆, in space group R-3."]}, "run_times": {"this_property": ["r²SCAN+SOC single point with band energies, 4 runs (20 atoms, 36 k-points): from 16 s (bands at 8 k-points) to 73 s (bands at 86 k-points) on 16 vCPUs (AMD EPYC), summing to 2.3 min.", "Gaussian-process model of a hybrid's correction to the bands, 3 runs: 1 to 3 s each on 4 vCPUs (AMD EPYC), summing to 6 s.", "HSE06+SOC single point with band energies, 4 runs (20 atoms, 3×3×3 k-mesh, light settings): from 82 s (bands at 6 k-points) to 91 s (bands at 9 k-points) on 32 vCPUs (AMD EPYC), summing to 5.7 min.", "BoltzTraP2, band interpolation and Boltzmann transport (20 atoms, 34 bands, 117 irreducible k-points): 10 s on 4 vCPUs (AMD EPYC).", "BoltzTraP2, band interpolation and search for valleys (20 atoms, 34 bands, 117 irreducible k-points): 4 s on 4 vCPUs (AMD EPYC).", "Together these used 3.7 vCPU-hours."]}}